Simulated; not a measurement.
{"formula": "ErAsTe", "space_group": "Pnma", "property": "band gap", "method": {"name": "HSE06, without phonons or spin–orbit coupling, but for the values that name the coupling", "program": "our DFT code", "known_error": "We have no test on a narrow gap among heavy atoms with 4f electrons in the core, and in our tests on 56 compounds of Tl, Pb or Bi, HSE06 without spin–orbit coupling missed the measured gap by 0.5 eV on average, and was usually too wide."}, "notes": ["HSE06's band edges were sought on its k-mesh, at points where the ground state's bands lie at or near their edges, and where its own levels pointed to a narrower gap. So a place that symmetry doesn't fix is usually taken from those bands, and is only rough.", "Real 4f levels can lie within the gap, and absorb light below it.", "Coordinates of k are in the reciprocal axes of the conventional cell.", "The remaining notes are on the crystal's structure and ground state.", "Er is calculated as trivalent, with its 4f electrons held in the core, so their moment and levels are left out. Its PAW file is pslibrary's, regenerated with an added f projector that was set by agreement with VASP.", "The ground state's values with spin–orbit coupling are our DFT code's without it, plus the changes that VASP finds in r²SCAN, since our DFT code can't add it with our PAW files that hold 4f electrons in the core."], "caution": "The crystal's structure or ground state is in some doubt; see the notes after the results.", "values": {"band_gap_eV": 0.56, "gap_type": "indirect", "valence_top_at": "near k = (0.3, 0, 0)", "conduction_bottom_at": "zone-boundary point k = (0.5, 0, 0.5)", "least_direct_gap_eV": 0.59, "least_direct_gap_at": "zone-boundary point k = (0.5, 0, 0.5)", "band_gap_with_spin_orbit_eV": 0.5, "least_direct_gap_with_spin_orbit_eV": 0.54}, "structure": {"cell": {"a": 7.479, "b": 4.028, "c": 9.842}, "sites": [["Er", "4c", 0.2325, 0.25, 0.1583], ["As", "4c", 0.0969, 0.25, 0.4604], ["Te", "4c", 0.0835, 0.25, 0.851]], "relaxed_in": "r²SCAN", "starting_structure": "a measured one from the Crystallography Open Database"}, "ground_state": {"method": "r²SCAN", "program": "our DFT code", "energy_above_hull_meV_per_atom": 0, "band_gap_eV": 0.36, "band_gap_with_spin_orbit_eV": 0.3, "magnetic_order_without_4f_moments": "none"}, "notes_on_the_results": {"notes": ["The gap with spin–orbit coupling is HSE06's, less the 0.06 eV that the coupling takes from the gap in VASP's r²SCAN on this structure. That is only an estimate, and may be too wide, since VASP's band edges weren't searched for. The least direct gap with it is estimated in the same way. The coupling can't be added in our DFT code, since our PAW files with 4f electrons in the core are only scalar-relativistic.", "The coupling changes the ground state's gap, and its direct gaps on average, by so little that the bands are taken not to be inverted by it.", "The remaining notes are on the crystal's structure and ground state.", "Learned potentials relaxed some other structures of this formula and put them higher, and DFT didn't calculate them, so one may still be lower.", "The ground state's band edges weren't searched for again with spin–orbit coupling, so its gap with that may be too wide."]}, "run_times": {"this_property": ["Our DFT code, HSE06 single point with band energies (12 atoms, 72 k-points, bands at 6 k-points): 5.7 min on 16 vCPUs (AMD EPYC)."]}}